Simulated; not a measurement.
{"formula": "ScCo3Al2", "space_group": "P-3m1", "property": "magnetic ground state among collinear orders", "method": {"name": "r²SCAN", "program": "dft", "known_error": "On metals of V to Ni other than oxides and halides in our tests, it told rightly whether a magnet has a net moment or is an antiferromagnet in 82 of 96, made strong magnets' net moments 14% too large on average, and gave moments to 13 of 22 that have no magnetic order. Its competing phases and elements may have used any of our builds. Put on one zero, their energies agreed within 0.13 meV per atom in nine of ten, but about one magnetic run in fifty ended in another state."}, "notes": ["The moments are spins alone, and a site's is that within a sphere whose radius is about 0.4 of its atom's shortest bond.", "A label such as Co1 counts that element's sites, in the structure's order.", "r²SCAN puts the magnetic metals Cr, Fe and Co too low in energy beside many of their compounds, so one that has been made can seem unstable, most of all where that element is among its competing phases.", "Plain r²SCAN's moments in the antiferromagnetic metals that we tested were about right where the measured ones are large, but 1 to 2 μB too high where those are about 2 μB or less. Plain r²SCAN also gives moments, small or large, to many metals that have no magnetic order."], "caution": "Some of these results are doubtful; see the notes after them.", "structure": {"cell": {"a": 4.137, "c": 10.18}, "sites": [["Sc", "2d", "1/3", "2/3", 0.1695], ["Co", "2c", 0, 0, 0.2613], ["Co", "2d", "1/3", "2/3", 0.4231], ["Co", "2d", "1/3", "2/3", 0.9145], ["Al", "1a", 0, 0, 0], ["Al", "1b", 0, 0, 0.5], ["Al", "2d", "1/3", "2/3", 0.6616]], "relaxed_in": "r²SCAN", "starting_structure": "a calculated one from the Alexandria database"}, "values": {"magnetic_order": "antiferromagnetic", "kind_of_order_is_decided_in_this_method": true, "net_moment_μB_per_formula_unit": 0.0, "site_moments_μB": {"Co1": [0.67, -0.67], "Co2": [0.47, -0.47], "Co3": [0.76, -0.76]}, "list_of_orders": [{"order": "the ground state's order (spins opposed in 1/3 of the Co2–Co2 pairs at 2.85 Å and 1/3 of the Co3–Co3 pairs at 2.94 Å)", "energy_meV_per_magnetic_atom": -7.0}, {"order": "spins opposed in 2/3 of the Co2–Co2 pairs at 2.85 Å and 1/3 of the Co3–Co3 pairs at 2.94 Å (0.3 to 0.6 μB on Co)", "energy_meV_per_magnetic_atom": -5.7}, {"order": "spins opposed in 2/3 of the Co2–Co2 pairs at 2.85 Å and 2/3 of the Co3–Co3 pairs at 2.94 Å (0.4 μB on Co)", "energy_meV_per_magnetic_atom": -3.4}, {"order": "no moments", "energy_meV_per_magnetic_atom": 0}]}, "ground_state": {"method": "r²SCAN", "program": "dft", "energy_above_hull_meV_per_atom": 21}, "notes_on_the_results": {"notes": ["By their coarse meshes of k-points, the list's energies can be several meV off.", "Spins are opposed in 1/3 of the Co2–Co2 pairs at 2.86 Å and in 1/3 of the Co1–Co2 pairs at 2.90 Å. The spins form alternating (012) layers, 2.9 Å apart. Only some starts reach its moments, and DFT often gives such a metal moments that the real one lacks, so this one's may not be real.", "This is the lowest state found from 21 collinear starts. The list's distances and energies, per Co, are from rougher runs with fewer k-points, on the structure relaxed from parallel spins. With the two compared states relaxed and with the full k-points, this state lies 10.6 meV per Co below the state without moments. The list leaves out further states, from −0.7 up.", "In its magnetic order, a distortion strains the crystal by up to 1.0%, which is averaged out in the structure that is given."]}}